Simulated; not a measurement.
{"series": "Ge_Se in monolayer WSe₂", "what_changes": "the biaxial strain", "about": "These values are gathered from the members' own records, and the series may have further members that aren't given here. A pair of members is compared in the methods that have both. The methods disagree on it if two put it in opposite orders, each by more than any stated margin, and it's otherwise too close to tell if one is within that margin. Signs are counted likewise. A percentage is null where the mean size is within the margin. Agreement between methods doesn't show that they're right.", "quantities": [{"quantity": "the neutral defect's formation energy, with every element from its own phase, in eV", "methods_and_checks": ["Plane-wave DFT, of single defects or pairs in free-standing monolayers, in cells of 72 to 252 sites at Γ, with no spin–orbit coupling. Each charge's lowest shape and spin was searched for, and charged cells are corrected to a lone defect. HSE06, r²SCAN+rVV10 and rev-vdW-DF2 are relaxed on their own lattices. The screened hybrid, whose exact exchange follows the sheet's screening, is a single point on HSE06's structure. X_Y is X on a site of Y, v a vacancy, ad an adatom and i an interstitial. The levels missed their lab check, by about 15% of the gap against 12 that were measured on substrates, and ordered those no better than chance. HSE06's type of doping was right in 24 of 26 cases. No formation energy was checked against a measurement."], "members": [{"member": "-2%", "HSE06": 3.23, "r²SCAN+rVV10": 3.19, "rev-vdW-DF2": 2.86}, {"member": "0%", "HSE06": 3.35, "r²SCAN+rVV10": 3.3, "rev-vdW-DF2": 3.04}, {"member": "+2%", "HSE06": 3.0, "r²SCAN+rVV10": 2.97, "rev-vdW-DF2": 2.73}, {"member": "+4%", "HSE06": 2.66, "r²SCAN+rVV10": 2.64, "rev-vdW-DF2": 2.43}], "agreement": {"margin": 0.1, "all methods": {"on_each_member's_sign": {"agree": 4, "disagree": 0}, "on_each_pair's_order": {"agree": 6, "disagree": 0}}, "r²SCAN+rVV10 against HSE06": {"on_each_member's_sign": {"agree": 4, "disagree": 0}, "on_each_pair's_order": {"agree": 6, "disagree": 0}, "mean_difference": -0.035, "mean_absolute_difference_as_percent_of_the_mean_size": 1.1, "mean_absolute_difference_in_changes_between_members_as_percent_of_their_mean_size": 4.3}, "rev-vdW-DF2 against HSE06": {"on_each_member's_sign": {"agree": 4, "disagree": 0}, "on_each_pair's_order": {"agree": 6, "disagree": 0}, "mean_difference": -0.295, "mean_absolute_difference_as_percent_of_the_mean_size": 9.6, "mean_absolute_difference_in_changes_between_members_as_percent_of_their_mean_size": 20.0}}}, {"quantity": "the (+1/0) level, in eV above the middle of each method's own gap", "methods_and_checks": ["Plane-wave DFT, of single defects or pairs in free-standing monolayers, in cells of 72 to 252 sites at Γ, with no spin–orbit coupling. Each charge's lowest shape and spin was searched for, and charged cells are corrected to a lone defect. HSE06, r²SCAN+rVV10 and rev-vdW-DF2 are relaxed on their own lattices. The screened hybrid, whose exact exchange follows the sheet's screening, is a single point on HSE06's structure. X_Y is X on a site of Y, v a vacancy, ad an adatom and i an interstitial. The levels missed their lab check, by about 15% of the gap against 12 that were measured on substrates, and ordered those no better than chance. HSE06's type of doping was right in 24 of 26 cases. No formation energy was checked against a measurement."], "members": [{"member": "-2%", "note": "HSE06's gap is 2.15 eV.", "HSE06": -1.02, "screened hybrid": -1.03, "r²SCAN+rVV10": -1.0, "rev-vdW-DF2": -0.84}, {"member": "0%", "note": "HSE06's gap is 2.08 eV.", "HSE06": -1.16, "screened hybrid": -1.11, "r²SCAN+rVV10": -1.12, "rev-vdW-DF2": -0.93}, {"member": "+2%", "note": "No such level was found in or near the gap."}, {"member": "+4%", "note": "HSE06's gap is 1.49 eV. The defect overlaps its images, so this value depends on the cell's size.", "HSE06": -0.99}], "agreement": {"margin": 0.1, "all methods": {"on_each_member's_sign": {"agree": 2, "disagree": 0}, "on_each_pair's_order": {"agree": 0, "disagree": 0, "too_close_to_tell": 1}}, "screened hybrid against HSE06": {"on_each_member's_sign": {"agree": 2, "disagree": 0}, "on_each_pair's_order": {"agree": 0, "disagree": 0, "too_close_to_tell": 1}, "mean_difference": 0.02, "mean_absolute_difference_as_percent_of_the_mean_size": 2.8, "mean_absolute_difference_in_changes_between_members_as_percent_of_their_mean_size": 42.9}, "r²SCAN+rVV10 against HSE06": {"on_each_member's_sign": {"agree": 2, "disagree": 0}, "on_each_pair's_order": {"agree": 1, "disagree": 0}, "mean_difference": 0.03, "mean_absolute_difference_as_percent_of_the_mean_size": 2.8, "mean_absolute_difference_in_changes_between_members_as_percent_of_their_mean_size": 14.3}, "rev-vdW-DF2 against HSE06": {"on_each_member's_sign": {"agree": 2, "disagree": 0}, "on_each_pair's_order": {"agree": 0, "disagree": 0, "too_close_to_tell": 1}, "mean_difference": 0.205, "mean_absolute_difference_as_percent_of_the_mean_size": 18.8, "mean_absolute_difference_in_changes_between_members_as_percent_of_their_mean_size": 35.7}}}, {"quantity": "the (0/-1) level, in eV above the middle of each method's own gap", "methods_and_checks": ["Plane-wave DFT, of single defects or pairs in free-standing monolayers, in cells of 72 to 252 sites at Γ, with no spin–orbit coupling. Each charge's lowest shape and spin was searched for, and charged cells are corrected to a lone defect. HSE06, r²SCAN+rVV10 and rev-vdW-DF2 are relaxed on their own lattices. The screened hybrid, whose exact exchange follows the sheet's screening, is a single point on HSE06's structure. X_Y is X on a site of Y, v a vacancy, ad an adatom and i an interstitial. The levels missed their lab check, by about 15% of the gap against 12 that were measured on substrates, and ordered those no better than chance. HSE06's type of doping was right in 24 of 26 cases. No formation energy was checked against a measurement."], "members": [{"member": "-2%", "note": "HSE06's gap is 2.15 eV.", "HSE06": 0.06, "screened hybrid": 0.06, "r²SCAN+rVV10": 0.05, "rev-vdW-DF2": 0.1}, {"member": "0%", "note": "HSE06's gap is 2.08 eV.", "HSE06": -0.12, "screened hybrid": -0.15, "r²SCAN+rVV10": -0.11, "rev-vdW-DF2": -0.04}, {"member": "+2%", "note": "HSE06's gap is 1.79 eV.", "HSE06": 0.25, "screened hybrid": 0.21, "r²SCAN+rVV10": 0.25, "rev-vdW-DF2": 0.29}, {"member": "+4%", "note": "HSE06's gap is 1.49 eV.", "HSE06": 0.55, "screened hybrid": 0.5, "r²SCAN+rVV10": 0.5, "rev-vdW-DF2": 0.54}], "agreement": {"margin": 0.1, "all methods": {"on_each_member's_sign": {"agree": 2, "disagree": 0, "too_close_to_tell": 2}, "on_each_pair's_order": {"agree": 6, "disagree": 0}}, "screened hybrid against HSE06": {"on_each_member's_sign": {"agree": 3, "disagree": 0, "too_close_to_tell": 1}, "on_each_pair's_order": {"agree": 6, "disagree": 0}, "mean_difference": -0.03, "mean_absolute_difference_as_percent_of_the_mean_size": 12.2, "mean_absolute_difference_in_changes_between_members_as_percent_of_their_mean_size": 7.3}, "r²SCAN+rVV10 against HSE06": {"on_each_member's_sign": {"agree": 3, "disagree": 0, "too_close_to_tell": 1}, "on_each_pair's_order": {"agree": 6, "disagree": 0}, "mean_difference": -0.0125, "mean_absolute_difference_as_percent_of_the_mean_size": 7.1, "mean_absolute_difference_in_changes_between_members_as_percent_of_their_mean_size": 8.6}, "rev-vdW-DF2 against HSE06": {"on_each_member's_sign": {"agree": 2, "disagree": 0, "too_close_to_tell": 2}, "on_each_pair's_order": {"agree": 6, "disagree": 0}, "mean_difference": 0.0375, "mean_absolute_difference_as_percent_of_the_mean_size": 17.3, "mean_absolute_difference_in_changes_between_members_as_percent_of_their_mean_size": 12.3}}}]}